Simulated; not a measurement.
{"material": "amorphous Si₆₇N₃₃ at 2.723 g/cm³", "family": "covalent amorphous films", "design": {"base": "Si", "second": "N", "second_percent": 33, "third": null, "third_percent": 0, "fourth": null, "fourth_percent": 0, "packing": 103}, "nominal_atomic_percent": {"N": 33.0, "Si": 67.0}, "method": "Learned potentials (NEPs) cooled 6 melts of about 100 atoms (starting temperature 3100 to 3300 K) at 5.4 to 86 K/ps, at the design's density. Of several coolings of each, the amorphous one of lowest energy was annealed by the learned potential PET-MAD. The amorphous ones were 6 from NEP89. r²SCAN+rVV10 then relaxed each glass's atoms at 0 K. Springs hindered gas molecules from forming while it was hot, and where there is Si they also hinder any O from bonding to C or H. The density is an input. So fast a quench leaves far more dangling bonds than a real film has, and the composition may really crystallise or unmix. VASP then calculated the cells in r²SCAN+rVV10 at one k-point, without spin. A cell counts as relaxed if no force is over 0.15 eV/Å. A learned potential proposes how the ions follow a strain or a field, and directions in which it slides are pinned. That can leave one cell's modulus a fifth too high. The moduli are Voigt's averages, an upper bound. Neighbours are counted within 0.4 Å of the sum of their covalent radii but not across four-membered rings, and their means are over the atoms other than hydrogen. The mean bond length averages each kind of bond's median, and leaves out bonds to hydrogen. The formation energy is from the elements' crystals and molecules, whose runs had their own cutoff and k-meshes, with no correction. The electrons' responses are plain r²SCAN's. The spectrum is of independent electrons on a finer mesh, with the empty bands raised by HSE06's shift. The index is at 633 nm, from ε∞ in a finite field, with that spectrum's dispersion. A defect's absorption can pull a cell's index below √ε∞.", "check_against_measurements": {"summary": "Against measurements on deposited films, at their measured densities, this method's mean error, and its root-mean-square error in a change, were: Young's modulus 15% high and 31% (9 cases, and 4 with no value); index 31% high and 76% (10 cases, and 7 with no value); dielectric constant κ 4% low and 23% (13 cases, and 1 with no value). Over amorphous materials of all sorts, they were 1% high and 2% for 50 bond lengths, and 1% high and 13% for 53 coordination numbers. The index did no better than predicting no change. No formation energy or thermal conductivity was compared.", "properties": {"Young's modulus": {"bar": "missed, with an error in a change of 31%, against a bar of 22% and 143% for predicting no change", "least_change_taken_as_resolved": "37%"}, "dielectric constant κ": {"bar": "missed, with an error in a change of 23%, against a bar of 15% and 40% for predicting no change", "least_change_taken_as_resolved": "27%"}, "mean bond length": {"bar": "missed, with an error in a change of 2.7% among films, against a bar of 2% and 22% for predicting no change", "least_change_taken_as_resolved": "4%"}, "mean coordination number": {"bar": "missed, with an error in a change of 13% (15% among films), against a bar of 10% and 69% for predicting no change", "least_change_taken_as_resolved": "17%"}}, "failed": {"refractive index": "an error in a change of 76%, against a bar of 3.5% and 18% for predicting no change"}}, "caution": "Some of these results are doubtful; see the notes after them.", "density_g_per_cm3": {"mean": 2.723, "standard_error": 0.0, "cells": 6}, "youngs_modulus_gpa": {"mean": 166.301, "standard_error": 3.305, "cells": 6}, "mean_coordination": {"mean": 3.667, "standard_error": 0.014, "cells": 6}, "mean_bond_length_angstrom": {"mean": 2.028, "standard_error": 0.003, "cells": 6}, "formation_energy_ev_per_atom": {"mean": -0.44, "standard_error": 0.006, "cells": 6}, "pressure_gpa": {"mean": 1.187, "standard_error": 0.417, "cells": 6}, "reuss_lower_bound_on_youngs_modulus_gpa": 160.621, "neighbours": {"N": {"Si": {"number": 3.005, "median_distance_angstrom": 1.746}}, "Si": {"N": {"number": 1.48, "median_distance_angstrom": 1.746}, "Si": {"number": 2.512, "median_distance_angstrom": 2.361}}}, "notes_on_the_results": {"remarks": ["Cell 2 gave no response to a field. Its ε∞ was very uneven or far too large, as a level in the gap can make it, and is left out.", "Cell 3 gave no response to a field. The electrons didn't reach self-consistency.", "Cell 4 gave no response to a field. Its ε∞ was very uneven or far too large, as a level in the gap can make it, and is left out.", "Cell 1's response to a field is kept, but is doubtful. Its gap in r²SCAN is under 0.25 eV on the spectrum's finer mesh, and defect levels often inflate such a cell's ε∞, which here is 12.8.", "HSE06's highest filled and lowest empty levels at Γ, which may be a defect's, lie 0.32, 0.36, 0.81, 0.75 eV apart in the cells. It puts the six levels on each side of the gap 0.40 eV further apart, on average, than r²SCAN does."]}, "run_times": ["melt and quenches on learned NEPs in LAMMPS, and an anneal on PET-MAD-S 1.6, 6 runs (97 to 103 atoms): 3,458 to 4,536 s each on 4 vCPUs (AMD EPYC).", "r²SCAN+rVV10 relaxation in VASP, 6 runs (97 to 103 atoms): 378 to 1,241 s each on 16 vCPUs (AMD EPYC).", "r²SCAN response to a field in VASP, 3 runs (97 to 103 atoms): 1,453 to 2,128 s each on 16 vCPUs (AMD EPYC).", "r²SCAN+rVV10 force constants in VASP, 3 runs (97 to 103 atoms): 465 to 525 s each on 16 vCPUs (AMD EPYC).", "r²SCAN+rVV10 elastic constants in VASP, 6 runs (97 to 103 atoms): 681 to 1,042 s each on 16 vCPUs (AMD EPYC, Intel Xeon).", "HSE06 levels in VASP, 4 runs (97 to 103 atoms): 105 to 148 s each on 16 vCPUs (AMD EPYC).", "r²SCAN optical spectrum in VASP, 4 runs (97 to 103 atoms): 342 to 521 s each on 16 vCPUs (AMD EPYC, Intel Xeon).", "r²SCAN response to a field in VASP (again, by damped steps, as the Born charges had missed their sum rule) (103 atoms): 6,557 s on 16 vCPUs (AMD EPYC).", "r²SCAN response to a field in VASP, with no result: 5,008 s on 16 vCPUs (AMD EPYC)."]}